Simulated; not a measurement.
{"formula": "BaSrZnAl", "space_group": "R3m", "property": "orbital make-up of the electronic states", "method": {"name": "r²SCAN+rVV10, with Löwdin's projections of the states", "program": "our DFT code", "known_error": "In our tests on 61 crystals, our DFT code and VASP agreed within 0.05 eV on a centre and 1 point on a share nine times in ten, but another choice of orbitals often changes a share by 10 to 60% of itself, and typically moves a centre by 0.1 eV, or by 0.3 for an early metal's d and 0.7 for a metal's p."}, "notes": ["Our DFT code projects the states on free atoms' orbitals, made orthogonal by Löwdin's method, and our own script averages over energy, so counts and shares are approximate.", "A shell's centre is the mean energy of the middle 80% of its filled states, over all its element's atoms, and its marks are the means around their 10% and 90% points. Its count includes its share of the bonds, so a formally empty shell has one too.", "In our tests against measurement (in arXiv:1505.05245 and arXiv:2007.11150), r²SCAN put the d states of Zn and Cd 1.6 to 3.2 eV too high.", "Energies are from the Fermi level, and states are counted down to −17 eV. A shell may have gaps between its marks, so its centre is a mean and needn't be a level. Weight in a distant band can pull a mark far out, and the centre too.", "Densities of states are of both spins, and are converged to about 5%, except beside narrow peaks and in dips. Those at the Fermi level are averaged over about 0.1 eV, so beside a steep edge they take in its tail.", "The rest of the states lies in shells that aren't named, such as most elements' outer s, or in no orbital, as between the atoms. Most metals' empty p shells aren't projected on, so their neighbours' counts and shares take in part of that weight.", "The empty d shells of Ba and Sr are projected on for the shares, and not for the counts.", "The d shells of Ba and Sr are wide enough to take in part of the neighbours' states, so their weight at the Fermi level can be too high.", "These states are calculated without spin–orbit coupling, which would split Ba 5p.", "The remaining notes are on the crystal's structure and ground state.", "r²SCAN+rVV10 can give a metal moments that are too large, or that the real one lacks, and can choose the wrong order."], "caution": "The crystal's structure or ground state is in some doubt; see the notes after the results.", "structure": {"cell": {"a": 4.528, "c": 25.295}, "sites": [["Ba", "3a", 0, 0, 0], ["Sr", "3a", 0, 0, 0.1765], ["Zn", "3a", 0, 0, 0.427], ["Al", "3a", 0, 0, 0.7592]], "relaxed_in": "r²SCAN+rVV10", "starting_structure": "a calculated one from the Alexandria database"}, "values": {"filled_shells": {"Ba 5p": {"electrons_per_atom": 6.0, "centre_eV": -14.31, "lower_mark_eV": -14.5, "upper_mark_eV": -14.2}, "Zn 3d": {"electrons_per_atom": 10.0, "centre_eV": -7.29, "lower_mark_eV": -7.4, "upper_mark_eV": -7.2}, "Al 3p": {"electrons_per_atom": 3.5, "centre_eV": -1.5, "lower_mark_eV": -4.8, "upper_mark_eV": -0.3}}, "states_at_the_fermi_level_per_eV_per_atom": 0.62, "mean_states_per_eV_per_atom_in_ranges_from_the_fermi_level": {"−1.5 to 0 eV": 0.67, "−0.3 to 0 eV": 0.58, "0 to 0.3 eV": 1.01, "0 to 1.5 eV": 0.94}, "shares_at_the_fermi_level_percent": {"Ba 5d": 29, "Al 3p": 27, "Sr 4d": 17, "the rest": 26}, "states_at_the_fermi_level_per_eV_per_atom_of_its_element": {"Ba 5d": 0.73, "Sr 4d": 0.43, "Zn 3d": 0.011, "Al 3p": 0.69}}, "ground_state": {"method": "r²SCAN+rVV10", "program": "our DFT code", "energy_above_hull_meV_per_atom": 29, "magnetic_order": "ferromagnetic", "kind_of_order_is_decided_in_this_method": false}, "notes_on_the_results": {"notes": ["Within 1.5 eV of the Fermi level the density of states, per eV and atom and averaged over about 0.1 eV, is highest (1.26) at +1.05 eV. Within 1.5 eV of the Fermi level it is lowest (0.44) at −1.25 eV.", "The remaining notes are on the crystal's structure and ground state.", "The magnetic order is undecided, since no order with opposed spins was tried."]}, "run_times": {"this_property": ["Our DFT code, r²SCAN+rVV10 single point with density of states, 2 runs (4 atoms, 9×9×9 k-mesh, 17×17×17 k-mesh for the density of states, spin-polarised): 75 to 78 s each on 16 vCPUs (AMD EPYC).", "Of these, the runs added for the analysis of the shells (methods run: r²SCAN+rVV10) used 20 vCPU-minutes.", "Of these, the runs added for the analysis of the Fermi level (methods run: r²SCAN+rVV10) used 21 vCPU-minutes.", "A calculation may also rest on runs that weren't added for it."]}}